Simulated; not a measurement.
{"material": "amorphous SiO₂/largely crystalline HfO₂ with an oxide layer of 75% Rb and 25% Y", "family": "dipole layers between amorphous silica and largely crystalline hafnia", "design": {"dopant": "Rb", "codopant": "Y", "share": 25}, "added_cations_1e14_per_cm2": {"Rb": 5.44, "Y": 1.81}, "method": "Learned potentials made this structure. NEP89 quenched the two films, and PET-MAD relaxed them, and then, with every mass set to 25 u, melted the middle of the stack at 5000 K, held it at 3200 K for 4.5 ps, cooled it to 1400 K in 9 ps and then to 100 K, and relaxed it. r²SCAN at 500 eV (PAW, Γ point, dipole correction) then relaxed it for up to 12 steps, towards 0.12 eV/Å. Atoms tagged 0 stayed where the potentials put them, and those tagged 2 moved as one body. The undoped stacks' and crystalline oxides' values were calculated beforehand in the DFT code, with the same PAW files. A threshold shift is the vacuum step of a blank, which is the same stack with a layer of HfO₂, less this stack's.", "check_against_measurements": "This method missed its check: for six elements, differences between mean shifts were 0.32 V off, where 0.25 was allowed and predicting no change gives 0.44. That supports a large change's direction, and not its size. The other quantities are unchecked. No measured shift was compared for Rb. Measured with Y alone, in other stacks: −0.14 V for 0.1 nm of its oxide, and −0.22 V for 0.7 nm (Zheng et al., IEEE Transactions on Electron Devices, 2022).", "limits": "There is no silicon channel, gate metal or fixed charge, and the layer was put at the interface by hand. The potentials have no explicit long-range electrostatics. PET-MAD's energies favour large dipoles more than r²SCAN's do, so it probably exaggerates differences between layers. The slab's free faces can set its gap. The melt's height is fixed by an assumed volume for each oxide, which the added thickness mostly repeats.", "note": "This is one small glass. Its step scatters from glass to glass by 0.6 to 1.2 V, depending on the layer, so only the mean of many is a prediction. A state's shares are as the DFT code divides it among the atoms, and another division would give other shares.", "zero_of_the_shifts": "The blank only adds HfO₂ to HfO₂, which should shift nothing, yet its vacuum step lies 0.26 ± 0.05 V from that of the stack with no layer, for an unknown cause. So the zero of these shifts is unsure by about that much, and those from the blank were mostly more negative than the measured ones.", "threshold_shift_of_all_cells_V": {"mean": -1.668, "standard_error": 0.107, "cells": 122, "mean_from_the_stack_with_no_layer": -1.406}, "r2SCAN": {"vacuum_step_hafnia_less_silica_eV": 1.414, "slab_gap_eV": 2.135, "highest_filled_state_shares": {"O": 0.93, "Si": 0.0, "Hf": 0.03, "Rb": 0.03, "Y": 0.01}, "lowest_empty_state_shares": {"O": 0.71, "Si": 0.26, "Hf": 0.0, "Rb": 0.03, "Y": 0.0}, "threshold_shift_V": -3.275, "largest_force_left_eV_per_angstrom": 0.627, "dopants": {"Rb": {"effective_coordination_number": 4.61, "oxygen_bond_angstrom": 2.865, "share_of_its_oxygens_on_Si": 0.39, "share_of_its_oxygens_on_Hf": 0.61}, "Y": {"effective_coordination_number": 5.77, "oxygen_bond_angstrom": 2.285, "share_of_its_oxygens_on_Si": 0.1, "share_of_its_oxygens_on_Hf": 0.9}}, "Si_O_Si_bridges": 47, "oxygens_on_one_Si": 2, "O_O_bonds": 0}, "structure_from_the_learned_potentials": {"cell_angstrom": [10.5, 10.5, 29.0], "elements": "O O O O Si O Si O O O O O Si O O Si Si Si O Si Si O O O Si O Si O O Si O O O Si O O O O O Si Si O O Si O O O O O Si Si O O O O O O Si Si O Si O O O Si Si O O Si O O Si O Hf Hf O O O O O O O O O O O O Hf O O Hf Hf O O O Hf Hf O O Hf O Hf Hf O Hf Hf Hf Hf O O Hf O Hf O O O O O O O O O O Hf O O O O Hf Hf Hf Hf O O O O Hf O Hf O O Hf O O Rb Y Rb Rb O Y O Rb O O O Rb O Rb", "tags": "01001111001000010100011011110001001000001110110010001011111100011010110121211222221112211222122211121112112111222212111121112122211212222221211111111111111111", "positions_angstrom": [[7.958, 3.794, 7.454], [6.113, 8.479, 9.846], [5.118, 6.359, 5.154], [9.864, 5.05, 5.904], [2.84, 9.842, 9.304], [0.806, 2.957, 9.637], [3.52, 4.042, 10.818], [6.135, 10.12, 11.849], [9.252, 0.925, 7.606], [0.346, 1.408, 5.473], [4.921, 3.618, 11.453], [6.62, 9.999, 7.468], [1.799, 3.466, 8.417], [5.679, 4.941, 7.243], [5.818, 0.955, 5.295], [1.266, 8.308, 11.313], [1.825, 1.175, 6.15], [5.872, 8.522, 11.45], [1.164, 7.209, 6.361], [4.845, 2.131, 5.846], [5.746, 4.946, 5.61], [6.53, 3.609, 9.506], [7.041, 2.232, 11.706], [1.703, 10.051, 6.156], [1.579, 1.947, 10.681], [4.478, 7.893, 11.971], [8.002, 6.391, 11.803], [7.191, 4.938, 11.703], [5.318, 7.782, 7.484], [0.31, 5.913, 6.935], [3.46, 8.271, 5.809], [2.52, 2.963, 11.535], [8.858, 8.914, 8.635], [5.643, 9.071, 8.417], [2.545, 9.06, 10.686], [2.117, 8.838, 8.235], [7.311, 4.863, 5.146], [4.976, 3.59, 5.094], [1.847, 2.175, 7.438], [2.095, 8.552, 6.636], [9.477, 7.503, 9.238], [0.31, 9.32, 12.165], [7.607, 0.522, 9.772], [9.296, 1.217, 5.976], [9.079, 6.269, 12.933], [3.201, 3.858, 9.212], [4.357, 10.012, 8.735], [9.771, 6.56, 7.961], [8.494, 6.71, 10.256], [6.4, 3.652, 7.927], [5.002, 7.804, 5.884], [8.697, 2.614, 5.4], [0.35, 7.65, 10.145], [8.28, 0.032, 5.427], [10.12, 0.147, 9.963], [8.652, 0.301, 12.206], [3.278, 5.575, 11.256], [8.893, 0.016, 8.881], [7.292, 0.674, 11.357], [1.889, 7.308, 12.413], [6.719, 10.214, 5.831], [3.318, 1.574, 5.572], [5.481, 2.404, 7.356], [0.593, 1.43, 11.88], [10.133, 0.156, 11.581], [8.514, 4.124, 5.958], [2.359, 0.845, 9.777], [6.064, 8.851, 5.206], [6.476, 3.635, 11.092], [6.992, 7.626, 12.185], [1.253, 4.799, 7.668], [3.448, 6.698, 12.48], [6.233, 2.432, 22.082], [8.649, 9.454, 19.615], [7.698, 2.429, 23.475], [10.028, 9.38, 18.083], [10.101, 4.149, 20.18], [0.98, 5.932, 22.086], [0.981, 9.436, 22.082], [0.983, 2.435, 22.092], [8.956, 9.445, 21.884], [3.744, 7.686, 23.841], [7.558, 0.678, 19.828], [10.009, 2.52, 18.065], [1.927, 4.287, 16.581], [6.55, 4.178, 23.904], [3.707, 9.446, 21.886], [0.935, 0.662, 18.37], [5.12, 0.87, 16.472], [3.743, 4.184, 23.852], [5.12, 7.68, 22.376], [7.703, 5.929, 23.474], [10.19, 5.937, 18.177], [1.306, 7.685, 23.894], [8.959, 2.433, 21.893], [5.114, 0.682, 22.374], [6.013, 4.162, 18.412], [4.735, 9.383, 18.322], [7.228, 9.474, 17.941], [10.364, 0.685, 22.377], [4.826, 0.681, 20.216], [6.029, 7.707, 18.243], [3.446, 9.437, 19.809], [6.556, 7.68, 23.9], [3.549, 5.991, 19.908], [5.958, 0.676, 18.337], [7.703, 9.434, 23.471], [3.355, 2.436, 19.908], [10.081, 0.702, 20.109], [2.302, 0.672, 20.051], [2.453, 5.932, 23.471], [6.23, 9.431, 22.086], [2.451, 2.433, 23.479], [8.99, 4.184, 23.848], [2.041, 2.414, 18.383], [1.299, 0.682, 23.903], [4.986, 4.137, 16.467], [4.875, 7.684, 20.255], [2.041, 9.468, 18.308], [7.57, 4.185, 19.906], [8.99, 0.682, 23.849], [10.087, 7.69, 20.216], [4.851, 4.218, 20.249], [8.689, 5.913, 19.658], [6.547, 0.682, 23.9], [7.23, 5.837, 18.021], [3.741, 0.685, 23.848], [1.302, 4.186, 23.906], [10.368, 7.685, 22.372], [8.659, 2.432, 19.648], [0.846, 7.796, 18.493], [10.367, 4.182, 22.38], [7.604, 7.677, 19.741], [8.957, 5.935, 21.888], [8.995, 7.686, 23.842], [3.71, 5.93, 21.888], [2.452, 9.437, 23.47], [3.708, 2.437, 21.894], [5.115, 4.178, 22.379], [1.906, 7.12, 16.928], [6.231, 5.928, 22.089], [0.817, 4.125, 18.326], [2.297, 7.566, 19.897], [7.174, 2.472, 18.07], [10.313, 7.272, 15.215], [3.479, 2.402, 16.588], [10.191, 2.359, 15.336], [0.372, 4.934, 11.608], [4.608, 5.983, 18.272], [3.645, 5.915, 16.238], [4.639, 2.454, 18.432], [6.914, 5.494, 15.07], [2.281, 4.444, 19.706], [5.474, 7.474, 16.316], [3.74, 6.14, 13.91], [6.775, 9.657, 15.166], [1.572, 0.938, 16.419], [3.277, 9.364, 15.896]]}, "structure_after_r2SCAN": {"cell_angstrom": [10.5, 10.5, 29.0], "elements": "O O O O Si O Si O O O O O Si O O Si Si Si O Si Si O O O Si O Si O O Si O O O Si O O O O O Si Si O O Si O O O O O Si Si O O O O O O Si Si O Si O O O Si Si O O Si O O Si O Hf Hf O O O O O O O O O O O O Hf O O Hf Hf O O O Hf Hf O O Hf O Hf Hf O Hf Hf Hf Hf O O Hf O Hf O O O O O O O O O O Hf O O O O Hf Hf Hf Hf O O O O Hf O Hf O O Hf O O Rb Y Rb Rb O Y O Rb O O O Rb O Rb", "tags": "01001111001000010100011011110001001000001110110010001011111100011010110121211222221112211222122211121112112111222212111121112122211212222221211111111111111111", "positions_angstrom": [[7.958, 3.794, 7.454], [6.192, 8.459, 9.789], [5.118, 6.359, 5.154], [9.864, 5.05, 5.904], [2.829, 9.854, 9.322], [0.841, 3.001, 9.661], [3.506, 4.145, 10.72], [6.227, 10.001, 11.819], [9.252, 0.925, 7.606], [0.346, 1.408, 5.473], [4.942, 3.942, 11.379], [6.62, 9.999, 7.468], [1.799, 3.466, 8.417], [5.679, 4.941, 7.243], [5.818, 0.955, 5.295], [1.209, 8.306, 11.33], [1.825, 1.175, 6.15], [5.967, 8.408, 11.399], [1.164, 7.209, 6.361], [4.845, 2.131, 5.846], [5.746, 4.946, 5.61], [6.543, 3.53, 9.489], [6.81, 2.158, 11.702], [1.703, 10.051, 6.156], [1.641, 1.986, 10.675], [4.5, 7.879, 11.791], [8.15, 6.283, 11.713], [7.385, 4.811, 11.648], [5.318, 7.782, 7.484], [0.31, 5.913, 6.935], [3.46, 8.271, 5.809], [2.639, 2.982, 11.491], [8.858, 8.914, 8.635], [5.643, 9.071, 8.417], [2.466, 9.106, 10.69], [2.117, 8.838, 8.235], [7.311, 4.863, 5.146], [4.976, 3.59, 5.094], [1.847, 2.175, 7.438], [2.095, 8.552, 6.636], [9.474, 7.491, 9.238], [0.256, 9.332, 12.178], [7.621, 0.533, 9.761], [9.296, 1.217, 5.976], [9.278, 6.216, 12.772], [3.243, 3.828, 9.121], [4.357, 10.012, 8.735], [9.771, 6.56, 7.961], [8.443, 6.674, 10.146], [6.4, 3.652, 7.927], [5.002, 7.804, 5.884], [8.697, 2.614, 5.4], [0.316, 7.674, 10.139], [8.28, 0.032, 5.427], [10.142, 0.17, 9.959], [8.681, 0.435, 12.187], [3.112, 5.677, 11.003], [8.911, 0.012, 8.9], [7.28, 0.659, 11.349], [1.916, 7.372, 12.426], [6.719, 10.214, 5.831], [3.318, 1.574, 5.572], [5.481, 2.404, 7.356], [0.683, 1.426, 11.864], [10.161, 0.199, 11.582], [8.514, 4.124, 5.958], [2.399, 0.883, 9.74], [6.064, 8.851, 5.206], [6.479, 3.631, 11.084], [7.042, 7.458, 12.121], [1.253, 4.799, 7.668], [3.434, 6.704, 12.28], [6.399, 2.759, 21.628], [8.824, 9.774, 19.171], [7.864, 2.756, 23.021], [10.188, 9.734, 17.595], [10.254, 4.483, 19.699], [1.146, 6.259, 21.632], [1.146, 9.763, 21.628], [1.149, 2.762, 21.638], [9.122, 9.772, 21.431], [3.91, 8.013, 23.387], [7.715, 0.992, 19.354], [10.162, 2.842, 17.617], [2.072, 4.59, 16.085], [6.716, 4.504, 23.45], [3.873, 9.773, 21.432], [1.131, 1.013, 17.938], [5.328, 1.204, 15.99], [3.908, 4.511, 23.398], [5.286, 8.007, 21.922], [7.868, 6.256, 23.02], [10.371, 6.262, 17.708], [1.471, 8.012, 23.44], [9.124, 2.76, 21.439], [5.28, 1.009, 21.92], [6.173, 4.469, 18.017], [4.91, 9.707, 17.855], [7.416, 9.811, 17.428], [10.53, 1.012, 21.923], [4.987, 0.997, 19.755], [6.173, 8.01, 17.838], [3.616, 9.769, 19.365], [6.721, 8.007, 23.446], [3.707, 6.318, 19.48], [6.104, 0.985, 17.907], [7.869, 9.761, 23.017], [3.536, 2.769, 19.463], [10.242, 1.031, 19.637], [2.476, 1.006, 19.593], [2.618, 6.259, 23.017], [6.396, 9.758, 21.632], [2.617, 2.76, 23.026], [9.156, 4.511, 23.394], [2.223, 2.76, 17.932], [1.464, 1.009, 23.45], [5.129, 4.418, 16.048], [5.041, 8.014, 19.78], [2.218, 9.805, 17.848], [7.714, 4.504, 19.477], [9.155, 1.008, 23.396], [10.236, 8.028, 19.721], [4.994, 4.52, 19.8], [8.866, 6.232, 19.205], [6.713, 1.009, 23.446], [7.425, 6.134, 17.573], [3.906, 1.012, 23.394], [1.468, 4.513, 23.452], [10.533, 8.012, 21.919], [8.834, 2.764, 19.234], [1.026, 8.146, 18.039], [10.532, 4.508, 21.926], [7.756, 8.007, 19.261], [9.123, 6.262, 21.435], [9.16, 8.013, 23.388], [3.876, 6.257, 21.434], [2.617, 9.764, 23.016], [3.873, 2.764, 21.44], [5.28, 4.505, 21.926], [2.036, 7.455, 16.442], [6.397, 6.255, 21.635], [0.967, 4.433, 17.854], [2.464, 7.888, 19.418], [7.366, 2.787, 17.61], [10.284, 7.649, 14.982], [3.642, 2.713, 16.14], [9.192, 1.451, 15.698], [0.866, 4.239, 13.61], [4.821, 6.268, 17.866], [3.794, 6.196, 15.883], [4.823, 2.753, 17.982], [7.128, 5.695, 14.845], [2.429, 4.811, 19.198], [5.587, 7.728, 15.895], [3.826, 5.981, 13.594], [6.681, 9.79, 14.749], [1.657, 1.296, 15.97], [3.338, 9.708, 15.414]]}, "run_times": ["melt and quench of 2 cells with the learned potential PET-MAD, 64 runs (158 atoms): 3,027 to 5,849 s each on 4 vCPUs (AMD EPYC).", "r²SCAN relaxation, 123 runs (158 atoms): 144 to 1,060 s each on 16 vCPUs (AMD EPYC, Intel Xeon).", "HSE06 single point, 4 runs (158 atoms): 428 to 952 s each on 16 vCPUs (AMD EPYC, Intel Xeon)."]}